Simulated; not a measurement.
{"formula": "CsCuHfS3", "space_group": "Cmcm", "property": "refractive index and optical absorption", "method": {"name": "r²SCAN by independent particles, moved to HSE06's gap, without excitons, local fields, phonons or spin–orbit coupling", "program": "our DFT code", "known_error": "In our tests on 54 crystals with direct gaps over 1.2 eV, it missed the refractive index measured below the gap by 3% on average, while Abbe numbers were about a quarter too high, and absorption near the edge was often only half the measured."}, "notes": ["The onsets share the error of HSE06's gap. In our tests on nine compounds of Cu with an early transition metal, HSE06 was usually too wide, by 0.3 eV on average, and in two such oxides of Ag it was within 0.25.", "The remaining notes are on the crystal's structure and ground state.", "r²SCAN puts Cu's and Ag's filled d levels too high, so such a compound's gap is typically 0.6 to 1.1 eV too narrow, and can close."], "caution": "Some of these results are doubtful; see the notes after them.", "values": {"refractive_index_at_long_wavelengths": 2.5, "electronic_permittivity": 6.26, "refractive_index_at_589_nm": 2.72, "refractive_index_at_589_nm_by_polarisation": {"along a": 2.77, "along b": 2.42, "along c": 2.95}, "birefringence_at_long_wavelengths": 0.34, "birefringence_at_589_nm": 0.527, "abbe_number": null, "onset_of_direct_absorption_at_1_per_μm_eV": 1.71, "onset_above_band_gap_eV": 0.04, "onset_of_direct_absorption_at_10_per_μm_eV": 3.04, "direct_absorption_at_589_nm_per_μm": 1.6, "efficiency_of_an_ideal_solar_cell_0.5_μm_thick_by_direct_absorption_percent": 24.2}, "structure": {"cell": {"a": 3.758, "b": 15.514, "c": 9.802}, "sites": [["Cs", "4c", 0, 0.2577, 0.25], ["Cu", "4c", 0, 0.535, 0.25], ["Hf", "4a", 0, 0, 0], ["S", "4c", 0, 0.9466, 0.25], ["S", "8f", 0, 0.3907, 0.5496]], "relaxed_in": "r²SCAN", "starting_structure": "a calculated one, made by putting other elements into a structure from the Materials Project or the Crystallography Open Database and relaxing it with the learned potential PET-OMat"}, "ground_state": {"method": "r²SCAN", "program": "our DFT code", "energy_above_hull_meV_per_atom": 0, "magnetic_order": "none"}, "repeats": [{"of": "an absorption spectrum", "report": ["Where the record gives no value, any figure that this repeat has for it isn't a value either.", "Optical spectrum by independent particles, in VASP with r²SCAN, on the structure that r²SCAN relaxed in our DFT code, without excitons, local fields, phonons or spin–orbit coupling. It takes from our DFT code what the highest bands add to ε₁. VASP's own direct gap at our DFT code's k-point is 0.99 eV, against 1.00 in our DFT code. VASP's spectrum is moved to the first run's gaps in HSE06, which weren't repeated here. VASP's usual k-meshes left some of the spectrum's values unsettled, so they are all from a denser run.", "It gives: Kane energy of the transition across the least direct gap, 0.12 eV; photon energy at which absorption reaches 1 per μm, 1.76 eV; height of the onset of absorption above the band gap, 0.09 eV; absorption coefficient at 589 nm, 1.52 per μm; spread of the onset of absorption between polarisations, 0.70 eV; refractive index at 589 nm, 2.72; electronic permittivity by independent particles, 6.24; long-wave birefringence by independent particles, 0.338.", "What follows moves so much on a coarser k-mesh that VASP's result doesn't count as converged, and so it is set aside: birefringence at 589 nm, 0.518 (0.509 on the coarser); limiting solar efficiency of a film 500 nm thick, 23.2% (22.5% on the coarser)."]}], "notes_on_the_results": {"notes": ["Every transition is moved up by 0.68 eV, which makes the least direct gap 1.68 eV, as in HSE06. That is also its band gap, to within 0.02 eV.", "The transition across r²SCAN's least direct gap, at Γ, is weak: its Kane energy 2|p|²/m is 0.12 eV, as a mean over polarisations (0.36 along a, 0.00 along b and 0.00 along c). The first transition at that point whose mean Kane energy is 1 eV or more lies 1.36 eV higher.", "Some polarisation reaches 1 per μm at 1.68 eV, and at 2.41 eV all of them do, a spread of 0.73 eV. By axis, it is first reached at 1.68 eV along a, 2.32 eV along b and 2.41 eV along c.", "Up to 9 eV, the mean ε₂, smoothed by 0.1 eV, has peaks of 10 at 3.8 eV and 6.6 at 6.8 eV.", "Light of 589 nm lies above the direct gap, so the index there is the real part of a complex one, which we haven't tested and which can change fast with the wavelength. The mean index rises by 0.1852 from 656 to 486 nm, for an Abbe number of 9.3, which doesn't count, since the crystal absorbs at or near those wavelengths.", "Sunlight (AM1.5G) offers 23.4 mA/cm² above the band gap of 1.67 eV, of which a film 500 nm thick on a mirror, with no reflection at its front, absorbs 19.3. With only the radiative loss of a perfect absorber with that gap, a film's efficiency would be 24.2%."]}, "run_times": {"this_property": ["Our DFT code, HSE06 single point with band energies (12 atoms, 81 k-points, bands at 5 k-points): 22 s on 16 vCPUs (AMD EPYC).", "Our DFT code, r²SCAN single point with independent-particle optics (12 atoms, 120 k-points, 60-point k-mesh for the optics, 135 bands, k·p interpolation between the k-points): 72 s on 4 vCPUs (Intel Xeon).", "Our DFT code, r²SCAN single point with independent-particle optics (12 atoms, 120 k-points, 1 k-point for the optics, 29 empty bands): 30 s on 4 vCPUs (Intel Xeon).", "Together these used 13 vCPU-minutes."]}}